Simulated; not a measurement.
{"formula": "Ag2Mn2NpS6", "space_group": "C2/m", "property": "band gap", "method": {"name": "HSE06, without phonons or spin–orbit coupling", "program": "dft", "known_error": "We have no test on such magnets, and in our tests on four magnetic dioxides of actinides HSE06 missed the measured gap by 0.3 eV on average."}, "notes": ["Whether the gap is direct is judged in the zone of the magnetic cell, which is twice as large as the crystal's primitive cell and folds its bands.", "HSE06 can hold up moments and open a false gap in a compound that is really a metal, as many with one d electron or a mixed valence are.", "HSE06 with spin–orbit coupling isn't set up here for magnets.", "Spin–orbit coupling, which is left out, splits a partly filled f shell, and may change this gap markedly.", "The remaining notes are on the crystal's structure and ground state.", "A partly filled 5f shell has several states in r²SCAN, and a calculation can end in one that is up to 0.1 eV per atom above the lowest, with another gap and another ranking of the magnetic orders.", "The ground state's moments on neptunium are the spins alone, without the orbital moments that spin–orbit coupling brings. The real moments on neptunium, and their order, may be quite different, or they may vanish.", "r²SCAN puts the filled 5f levels of neptunium too high and the empty ones too low, which can close a gap.", "r²SCAN can give a metal moments that are too large, or that the real one lacks, and can choose the wrong order."], "caution": "Some of these results are doubtful; see the notes after them.", "structure": {"cell": {"a": 6.605, "b": 10.829, "c": 6.552, "beta": 102.97}, "sites": [["Ag", "4g", 0, 0.1447, 0], ["Mn", "4h", 0, 0.336, 0.5], ["Np", "2c", 0, 0, 0.5], ["S", "4i", 0.3177, 0, 0.2911], ["S", "8j", 0.2034, 0.1841, 0.7256]], "relaxed_in": "r²SCAN", "starting_structure": "a calculated one from the Alexandria database"}, "values": {"band_gap_eV": 0.44, "gap_type": "direct", "least_direct_gap_eV": 0.44, "band_gap_with_spin_orbit_eV": null}, "ground_state": {"method": "r²SCAN", "program": "dft", "energy_above_hull_meV_per_atom": 26, "band_gap_eV": 0.0, "magnetic_order": "antiferromagnetic"}, "notes_on_the_results": {"notes": ["HSE06's state is the lower of two that were found with the d or f orbitals filled differently, by 20 meV per atom.", "The remaining notes are on the crystal's structure and ground state.", "Against the structure on which the magnetic orders were first compared, the lowest one's relaxation strains the crystal by up to 1.7%.", "The ground state's bands, in r²SCAN, touch or overlap only slightly, and that functional can close a real gap."]}, "run_times": {"this_property": ["HSE06 single point with band energies, 3 runs (22 atoms, 32 k-points, bands at 7 k-points, spin-polarised): 10 to 15 min each on 32 vCPUs (Intel Xeon), summing to 37 min.", "PBEsol+U single point, 2 runs (22 atoms, 9 k-points, spin-polarised): 33 s to 2.1 min each on 4 vCPUs (Intel Xeon).", "PBEsol+U search for the lowest filling of the orbitals (22 atoms, 9 k-points, spin-polarised, light settings): 2.8 min on 4 vCPUs (Intel Xeon).", "Together these used 20 vCPU-hours."]}}